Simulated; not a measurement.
{"formula": "LaNi2Sn2", "space_group": "I4/mmm", "property": "surface energy and work function", "of": {"face": "(1 0 1)", "terminations": ["La, with Ni at 1.03 Å beneath it as cut", "Ni, with Sn at 0.45 Å beneath it as cut"]}, "method": {"name": "r²SCAN on a slab", "program": "dft", "known_error": "In our r²SCAN tests, work functions were 0.2 eV too low on average and up to 0.7 (37 faces of 16 crystals), and five elements' mean surface energies within 21% of measurement; compounds' are untested."}, "notes": ["The slab has no spin, so any moment that Ni would take up at the face is left out.", "The surface stress is rough: in our test on one face of a metal, it went from 0.8 to 1.9 N/m with the mesh and the thickness.", "The cut breaks 15.8 La–Ni (3.43 Å), 15.8 La–Sn (3.48 Å) and 7.9 Ni–Sn (2.51 Å) bonds per nm², for the two new faces together.", "The slab's two sides differ, so its energy and stress are their means, and any pair of numbers is in the order of the terminations.", "The slab is bare and stoichiometric. A learned potential (PET-OMat) chose its cut and starting positions, from which r²SCAN relaxed it, with its middle held. A reconstruction may have been missed, and no other thickness was tried.", "The values leave out spin–orbit coupling.", "The remaining notes are on the crystal's structure and ground state.", "A real form can lie above another if it is made at high pressure or temperature. DFT can also misrank two forms, as r²SCAN puts rutile above anatase, and hcp Co above bcc."], "caution": "The crystal's structure or ground state is in some doubt; see the notes after the results.", "structure": {"cell": {"a": 4.467, "c": 10.431}, "sites": [["La", "2a", 0, 0, 0], ["Ni", "4d", 0, 0.5, 0.25], ["Sn", "4e", 0, 0, 0.3603]], "relaxed_in": "r²SCAN", "starting_structure": "a calculated one from the Materials Project", "slab": {"atoms": 20, "thickness_A": 16.4, "surface_cell": {"a": 4.47, "b": 6.1, "gamma": 111.5}}}, "values": {"mean_surface_energy_J_per_m2": 1.15, "work_function_eV": [2.38, 4.59], "mean_tensile_surface_stress_averaged_over_directions_N_per_m": 0.3, "outer_atoms_move_out_from_slab_middle_A": [{"La": -0.33}, {"Ni": -0.67}]}, "ground_state": {"method": "r²SCAN", "program": "dft", "energy_above_hull_meV_per_atom": 49, "magnetic_order": "none"}, "notes_on_the_results": {"notes": ["Another cut of this face gives 1.11 J/m².", "The remaining notes are on the crystal's structure and ground state.", "The crystal lies 49 meV per atom above another structure of this formula, one from OQMD in space group P2_1/m."]}, "run_times": {"this_property": ["The learned potential PET-OMat, first guess at the structure, which DFT may not use (5 atoms): 9 s on 4 vCPUs (AMD EPYC).", "The learned potential PET-OMat, screening and relaxations of candidate slabs, 3 runs (at most 112 atoms): from 45 s (1 face) to 4.0 min (12 faces) on 16 vCPUs (AMD EPYC), summing to 5.9 min.", "r²SCAN relaxation in a fixed cell, 5 runs (cell with vacuum): from 17 s (15 atoms, 81 k-points, 4 steps) to 1.7 min (30 atoms, 45 k-points, 9 steps) on 16 vCPUs (AMD EPYC), summing to 5.5 min.", "r²SCAN single point, 6 runs: from 23 s (10 atoms, 1,183 k-points) to 80 s (30 atoms, 91 k-points, cell with vacuum) on 16 vCPUs (AMD EPYC), summing to 5.2 min.", "r²SCAN single point, 4 runs: from 23 s (5 atoms, 13×13×13 k-mesh) to 93 s (5 atoms, 2,184 k-points) on 4 vCPUs (AMD EPYC), summing to 4.2 min.", "Together these used 4.7 vCPU-hours.", "These runs were for 5 cuts of its faces together."]}}